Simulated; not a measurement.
{"formula": "Sc6Co5Ru", "space_group": "Immm", "property": "magnetic ground state among collinear orders", "method": {"name": "r²SCAN", "program": "dft", "known_error": "On metals of V to Ni other than oxides and halides in our tests, it told rightly whether a magnet has a net moment or is an antiferromagnet in 82 of 96, made strong magnets' net moments 14% too large on average, and gave moments to 13 of 22 that have no magnetic order. Its competing phases and elements may have used any of our builds. Put on one zero, their energies agreed within 0.13 meV per atom in nine of ten, but about one magnetic run in fifty ended in another state."}, "notes": ["The moments are spins alone, and a site's is that within a sphere whose radius is about 0.4 of its atom's shortest bond.", "A label such as Sc2 counts that element's sites, in the structure's order.", "r²SCAN puts the magnetic metals Cr, Fe and Co too low in energy beside many of their compounds, so one that has been made can seem unstable, most of all where that element is among its competing phases.", "Plain r²SCAN's moments in the antiferromagnetic metals that we tested were about right where the measured ones are large, but 1 to 2 μB too high where those are about 2 μB or less. Plain r²SCAN also gives moments, small or large, to many metals that have no magnetic order."], "caution": "Some of these results are doubtful; see the notes after them.", "structure": {"cell": {"a": 4.441, "b": 6.33, "c": 13.337}, "sites": [["Sc", "4g", 0, 0.2496, 0], ["Sc", "8l", 0, 0.25, 0.3333], ["Co", "2b", 0, 0.5, 0.5], ["Co", "4i", 0, 0, 0.167], ["Co", "4j", 0.5, 0, 0.3328], ["Ru", "2c", 0.5, 0.5, 0]], "relaxed_in": "r²SCAN", "starting_structure": "a calculated one from the Alexandria database"}, "values": {"magnetic_order": "antiferromagnetic", "kind_of_order_is_decided_in_this_method": true, "net_moment_μB_per_formula_unit": 0.0, "site_moments_μB": {"Sc2": [0.03, -0.03], "Co1": [1.12, -1.12], "Co2": [1.2, -1.2], "Co3": [1.18, -1.18], "Ru": [0.17, -0.17]}, "list_of_orders": [{"order": "the ground state's order (spins opposed in 1/4 of the Co2–Co3 pairs at 3.14 Å, half of the Co1–Co2 pairs at 3.16 Å, half of the Co2–Co2 pairs at 4.44 Å and all at 4.46 Å)", "energy_meV_per_magnetic_atom": -24}, {"order": "spins opposed in half of the Co2–Co3 pairs at 3.14 Å, none of the Co1–Co2 pairs at 3.16 Å, all of the Co2–Co2 pairs at 4.44 Å and none at 4.46 Å", "energy_meV_per_magnetic_atom": -22}, {"order": "spins opposed in 1/4 of the Co2–Co3 pairs at 3.14 Å, none of the Co1–Co2 pairs at 3.16 Å, half of the Co2–Co2 pairs at 4.44 Å and none at 4.46 Å", "energy_meV_per_magnetic_atom": -9.6}, {"order": "parallel spins", "energy_meV_per_magnetic_atom": 0}]}, "ground_state": {"method": "r²SCAN", "program": "dft", "energy_above_hull_meV_per_atom": 10}, "notes_on_the_results": {"notes": ["By their coarse meshes of k-points, the list's energies can be several meV off.", "Spins are opposed in half of the Co2–Co3 pairs at 3.13 Å and in half of the Co1–Co2 pairs at 3.15 Å. The spins form alternating (101) layers, 1.4 Å apart.", "This is the lowest state found from 28 collinear starts. The list's distances and energies, per Co, are from rougher runs with fewer k-points, on the structure relaxed from parallel spins. With the two compared states relaxed and with the full k-points, this state lies 32 meV per Co below the state whose large Co spins are parallel. The list leaves out further states, from +19.7 up.", "In its magnetic order, a distortion strains the crystal by up to 1.2% and shifts atoms by up to 0.02 Å, which is averaged out in the structure that is given."]}}